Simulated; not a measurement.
{"stack_from_the_bottom_up": "Ru(0001) | Al3Hf(112)", "subject": "The electrical resistance and the adhesion of a clean, sharp join of two conductors, as at the floor of a via in a chip's wiring.", "series": ["Sharp joins with Ru(0001) (what changes is the other conductor, and with it the match of the lattices)", "Sharp joins with Al3Hf(112) (what changes is the other conductor, and with it the match of the lattices)"], "method": {"structure": "Plane-wave PAW r²SCAN in our DFT code, at 0 K, with a smooth cutoff centred on 450 eV and no spin–orbit coupling. The slab has 130 atoms and 88 Å², with vacuum beyond it and a dipole correction. Its crystals share one plane lattice, at which each bulk was relaxed along the normal. Each lead's outer planes keep that bulk's spacing, and the upper ones move as one block. The rest was relaxed with 10 k-points in the plane and 0.2 eV of Gaussian smearing, without spin.", "search": "The learned potentials PET-MAD-XS and PET-MAD proposed forms, in 360 relaxations and short anneals. Those varied each crystal's translation and twin, and the number of each lead's atoms at its face (by whole formula units), which come from or go to its bulk. 2 of 2 independent searches ended within 0.01 J/m² of PET-MAD's lowest. r²SCAN relaxed 4 forms, and the lowest that kept both leads' crystals whole is given, whose start PET-MAD had put 0.05 J/m² over its own. The faces, their terminations and orientation, and the repeat were chosen, and not searched. The interfaces were kept sharp, so mixing and reaction weren't tried.", "resistance": "Landauer transmission at zero bias between two semi-infinite perfect crystals, from plane-wave PAW DFT in our DFT code, in r²SCAN, PBEsol, LAK (the meta-GGA of Lebeda, Aschebrock and Kümmel) and PBEsol+SOC (with spin–orbit coupling), all on one structure. The junction's potential comes from a slab of 248 atoms, with about 15 Å or more of each crystal, k-points that span 38 Å or more, a Gaussian smearing of 0.1 eV and no search for lower electronic states. Each crystal's potential comes from a bulk run of its own. The plane waves fade out smoothly around 450 eV in r²SCAN, 360 eV in PBEsol, 570 eV in LAK and 360 eV in PBEsol+SOC. The conductance per area, G, is averaged over the electrons' energies at 300 K, with the atoms at rest, and is summed over 56 inequivalent k-points in r²SCAN, on a fixed mesh of 18×6. With G₁ and G₂ the perfect crystals' ballistic conductances, the specific resistance is 1/G − (1/G₁ + 1/G₂)/2, a formula that takes the arriving electrons' directions to be randomised. 1 fΩ m² is 10⁻¹⁵ Ω m².", "adhesion": "The work of adhesion parts two materials. A bare lead is left with a perfect, pure face, for which any atoms come from or go to its bulk. Each half keeps the stack's plane lattice, and was shaken and relaxed by r²SCAN, with no search for reconstructions. The energies are single points with 22 k-points and 0.15 eV of smearing, extrapolated to none, each with a search for lower electronic states, which tries other magnetic orders in r²SCAN only. PBEsol and RPBE use r²SCAN's structures, scaled evenly to their own mean volume of the two leads."}, "checks_and_errors": {"resistance": "This method missed its lab check. On sharp joins of 27 pairs of elemental metals, the main method differed from the resistances measured in cold, mostly sputtered multilayers by a factor of 1.8 on average, with 16 too high, and several off by over threefold. A magnet counted by a quarter of the sum of its two spins' resistances. Without the 4 pairs that mix most in those samples the mean factor was 1.6. Where two pairs' measurements differ by over 75%, it ordered them rightly 83% of the time. Through a layer of h-BN it was many orders of magnitude under the one measurement, whose transferred sheet may not have been in clean contact. We found no usable measurement for a conducting liner, a residue or a compound's join. As a second code, SIESTA with TBtrans repeated 88 of our smaller junctions in PBEsol, on the same structures and by the same formula. Of those, 53 had a liner or residue, and 81 were drawn at random. It gave no result on 2 more. It hadn't finished 2 more. Our DFT code's whole resistance differed from SIESTA's by a median 1.9%, and by at most 17%.", "adhesion": "Works of adhesion missed our lab check, on 12 similar pairs, nearly all with Cu. Clean cells at 0 K differed from the measurements, most of which were made hot, by 99% of their size on average (10 too high).", "our_tests_of_these_stacks": "In 12 stacks, longer leads with refined k-points moved the resistance by under 4%, but by 9% through graphene. In eight, denser k-points moved the work by under 1%. Relaxing 4 Å more of each lead moved the work by up to 3%, and the resistance by up to 4% in six joins and by 5, 9 and 21% through three crystalline films. In 12 joins drawn at random, a search of twice the effort from another seed found a form over 0.01 J/m² lower once, by 0.02 J/m². Another orientation can change both values far more. ", "limits": "A real join is often rough, mixed or contaminated. A small repeat has no widely spaced misfit dislocations, and fixes the crystals' orientation and strain."}, "layers_in_r²SCAN": {"lower Ru": {"crystal": "hcp", "surface_cells": 14, "principal_strains_in_the_plane_percent": [1.9, -2.8], "strain_along_the_normal_percent": 0.3}, "upper Al3Hf": {"crystal": "D022", "surface_cells": 3, "principal_strains_in_the_plane_percent": [2.9, -1.9], "strain_along_the_normal_percent": -0.3, "least_angle_between_its_closest_rows_and_those_of_the_crystal_below_deg": 25}, "atoms_added_to_the_lower_and_the_upper_lead's_perfect_face": [0, 0]}, "resistance": {"by_method": {"r²SCAN": {"specific_resistance_fOhm_m2": 2.37, "conductance_per_fOhm_m2": 0.2685, "perfect_crystal's_ballistic_conductance_per_fOhm_m2": {"lower Ru": 1.69, "upper Al3Hf": 0.471}, "percent_of_channels_reflected": {"lower Ru": 84.1, "upper Al3Hf": 43.0}, "percent_that_must_reflect_for_want_of_a_channel_at_the_same_wavevector_of_this_cell": {"lower Ru": 72.0, "upper Al3Hf": 0.0}, "change_in_the_resistance_on_every_other_k_point_percent": -1.1}, "PBEsol": {"specific_resistance_fOhm_m2": 2.34, "conductance_per_fOhm_m2": 0.2703, "perfect_crystal's_ballistic_conductance_per_fOhm_m2": {"lower Ru": 1.68, "upper Al3Hf": 0.471}, "percent_of_channels_reflected": {"lower Ru": 83.9, "upper Al3Hf": 42.6}, "percent_that_must_reflect_for_want_of_a_channel_at_the_same_wavevector_of_this_cell": {"lower Ru": 72.0, "upper Al3Hf": 0.0}, "change_in_the_resistance_on_every_other_k_point_percent": -1.0}, "LAK": {"specific_resistance_fOhm_m2": 2.36, "conductance_per_fOhm_m2": 0.2693, "perfect_crystal's_ballistic_conductance_per_fOhm_m2": {"lower Ru": 1.7, "upper Al3Hf": 0.474}, "percent_of_channels_reflected": {"lower Ru": 84.1, "upper Al3Hf": 43.1}, "percent_that_must_reflect_for_want_of_a_channel_at_the_same_wavevector_of_this_cell": {"lower Ru": 72.0, "upper Al3Hf": 0.0}, "change_in_the_resistance_on_every_other_k_point_percent": -1.7}, "PBEsol+SOC": {"specific_resistance_fOhm_m2": 2.35, "conductance_per_fOhm_m2": 0.2687, "perfect_crystal's_ballistic_conductance_per_fOhm_m2": {"lower Ru": 1.66, "upper Al3Hf": 0.466}, "percent_of_channels_reflected": {"lower Ru": 83.8, "upper Al3Hf": 42.3}, "percent_that_must_reflect_for_want_of_a_channel_at_the_same_wavevector_of_this_cell": {"lower Ru": 72.0, "upper Al3Hf": 0.0}, "change_in_the_resistance_on_every_other_k_point_percent": -0.8}}, "range_across_methods_as_percent_of_their_mean": 1.1, "what_it_adds_to_a_via_of_10_by_10_nm_in_r²SCAN_ohm": 23.7, "specific_resistance_if_the_join_scattered_every_electron_at_random_from_r²SCAN's_leads_fOhm_m2": 1.36}, "adhesion": {"lower Ru | upper Al3Hf": {"work_of_adhesion_J_m2": {"r²SCAN": 4.07, "PBEsol": 4.25, "RPBE": 3.44}, "work_functions_of_the_parted_faces_in_r²SCAN_eV": {"lower half": 4.99, "upper half": 4.02}}}, "other_low_forms": [{"r²SCAN_energy_over_the_given_form_J_m2": 0.001, "r²SCAN_specific_resistance_fOhm_m2": 1.89}], "with_copper_for_comparison": {"Cu(111) | Ru(0001)": {"specific_resistance_fOhm_m2": {"r²SCAN": 1.05, "PBEsol": 1.06, "LAK": 1.04}, "work_of_adhesion_J_m2": {"r²SCAN": 3.33, "PBEsol": 3.56, "RPBE": 2.57}}, "Cu(111) | Al3Hf(112)": {"specific_resistance_fOhm_m2": {"r²SCAN": 1.37, "PBEsol": 1.38, "LAK": 1.36, "PBEsol+SOC": 1.39}, "work_of_adhesion_J_m2": {"r²SCAN": 2.81, "PBEsol": 2.99, "RPBE": 2.2}}}, "bonds_and_charges_in_r²SCAN": {"lower Ru | upper Al3Hf": {"spacing_of_the_two_first_layers_A": 2.22, "their_ranges_of_heights_A": [0.29, 0.35], "pairs_of_the_two_materials": {"Ru-Al": {"shortest_A": 2.41, "within_3.19_A": {"per_nm2": 31.9, "mean_A": 2.72}}, "Ru-Hf": {"shortest_A": 2.48, "within_3.48_A": {"per_nm2": 11.4, "mean_A": 2.99}}}, "atoms_at_the_interface": {"lower Ru": {"Ru": {"atoms": 14}}, "upper Al3Hf": {"Hf": {"atoms": 3}, "Al": {"atoms": 9}}}}, "the leads' deeper relaxed planes": {"lower Ru": {"Ru": {"atoms": 28}}, "upper Al3Hf": {"Hf": {"atoms": 6}, "Al": {"atoms": 18}}}}, "structure": {"about": "The relaxed slab. Its first 28 atoms and its next 24 are perfect crystal, which the lower and the upper lead continue.", "cell_A": [[5.3166, 0.0, 0.0], [0.6761, 16.5165, 0.0], [0.0, 0.0, 34.0]], "atoms_A": [["Ru", 0.007, 0.005, 8.637], ["Ru", 3.902, 2.365, 8.637], ["Ru", 2.479, 4.724, 8.637], ["Ru", 1.057, 7.084, 8.637], ["Ru", 4.951, 9.443, 8.637], ["Ru", 3.528, 11.803, 8.637], ["Ru", 2.106, 14.162, 8.637], ["Ru", 2.666, 0.005, 8.637], ["Ru", 1.243, 2.365, 8.637], ["Ru", 5.137, 4.724, 8.637], ["Ru", 3.715, 7.084, 8.637], ["Ru", 2.293, 9.443, 8.637], ["Ru", 0.87, 11.803, 8.637], ["Ru", 4.764, 14.162, 8.637], ["Ru", 2.029, 15.725, 6.5], ["Ru", 5.247, 1.568, 6.5], ["Ru", 3.825, 3.927, 6.5], ["Ru", 2.402, 6.287, 6.5], ["Ru", 0.98, 8.646, 6.5], ["Ru", 4.874, 11.006, 6.5], ["Ru", 3.451, 13.365, 6.5], ["Ru", 4.687, 15.725, 6.5], ["Ru", 2.589, 1.568, 6.5], ["Ru", 1.166, 3.927, 6.5], ["Ru", 5.06, 6.287, 6.5], ["Ru", 3.638, 8.646, 6.5], ["Ru", 2.216, 11.006, 6.5], ["Ru", 0.793, 13.365, 6.5], ["Hf", 0.725, 8.205, 24.187], ["Hf", 0.5, 2.699, 24.187], ["Hf", 0.951, 13.71, 24.187], ["Al", 0.613, 5.452, 24.187], ["Al", 1.063, 16.463, 24.187], ["Al", 0.838, 10.957, 24.187], ["Al", 3.209, 4.076, 24.191], ["Al", 3.66, 15.087, 24.191], ["Al", 3.435, 9.582, 24.191], ["Al", 3.332, 6.828, 24.182], ["Al", 3.107, 1.322, 24.182], ["Al", 3.558, 12.333, 24.182], ["Hf", 2.105, 5.483, 26.531], ["Hf", 2.555, 16.494, 26.531], ["Hf", 2.33, 10.988, 26.531], ["Al", 1.992, 2.73, 26.531], ["Al", 2.443, 13.741, 26.531], ["Al", 2.217, 8.236, 26.531], ["Al", 4.589, 1.354, 26.535], ["Al", 5.04, 12.365, 26.535], ["Al", 4.814, 6.86, 26.535], ["Al", 4.712, 4.106, 26.526], ["Al", 5.163, 15.117, 26.526], ["Al", 4.937, 9.611, 26.526], ["Ru", 2.011, 15.823, 15.049], ["Ru", 5.259, 1.494, 15.038], ["Ru", 3.733, 3.99, 15.006], ["Ru", 2.433, 6.195, 15.011], ["Ru", 0.934, 8.64, 15.107], ["Ru", 4.874, 10.995, 14.819], ["Ru", 3.472, 13.283, 15.053], ["Ru", 4.672, 15.642, 15.003], ["Ru", 2.665, 1.572, 15.041], ["Ru", 1.043, 3.886, 14.988], ["Ru", 5.061, 6.342, 15.087], ["Ru", 3.603, 8.684, 15.009], ["Ru", 2.24, 10.985, 15.084], ["Ru", 0.837, 13.32, 15.099], ["Ru", -0.002, -0.016, 12.902], ["Ru", 3.913, 2.362, 12.901], ["Ru", 2.437, 4.701, 12.895], ["Ru", 1.055, 7.085, 12.9], ["Ru", 4.943, 9.408, 12.871], ["Ru", 3.51, 11.808, 12.877], ["Ru", 2.117, 14.175, 12.951], ["Ru", 2.672, 0.017, 12.933], ["Ru", 1.258, 2.338, 12.914], ["Ru", 5.102, 4.752, 12.904], ["Ru", 3.713, 7.07, 12.936], ["Ru", 2.274, 9.433, 12.912], ["Ru", 0.896, 11.814, 12.867], ["Ru", 4.774, 14.122, 12.903], ["Ru", 2.036, 15.722, 10.78], ["Ru", 5.25, 1.558, 10.779], ["Ru", 3.819, 3.93, 10.779], ["Ru", 2.4, 6.28, 10.776], ["Ru", 0.984, 8.635, 10.772], ["Ru", 4.876, 11.005, 10.767], ["Ru", 3.448, 13.371, 10.777], ["Ru", 4.689, 15.714, 10.778], ["Ru", 2.591, 1.568, 10.778], ["Ru", 1.151, 3.92, 10.773], ["Ru", 5.056, 6.291, 10.779], ["Ru", 3.628, 8.639, 10.768], ["Ru", 2.22, 10.99, 10.768], ["Ru", 0.8, 13.374, 10.775], ["Hf", 4.082, 0.038, 17.415], ["Hf", 4.574, 10.974, 17.283], ["Hf", 4.338, 5.448, 17.429], ["Al", 2.196, 14.928, 17.29], ["Al", 4.721, 8.166, 17.191], ["Al", 4.44, 2.741, 17.082], ["Al", 2.02, 12.321, 17.24], ["Al", 1.778, 6.885, 17.259], ["Al", 1.463, 1.234, 17.22], ["Al", 4.851, 13.802, 17.173], ["Al", 2.043, 9.538, 17.215], ["Al", 1.897, 4.066, 17.237], ["Hf", 3.33, 13.637, 19.536], ["Hf", 3.127, 8.144, 19.524], ["Hf", 2.901, 2.62, 19.495], ["Al", 2.871, 10.902, 19.563], ["Al", 2.537, 5.402, 19.602], ["Al", 2.981, 16.386, 19.619], ["Al", 0.436, 9.522, 19.539], ["Al", 0.237, 3.943, 19.536], ["Al", 0.642, 14.957, 19.553], ["Al", 0.534, 12.312, 19.556], ["Al", 0.342, 6.881, 19.574], ["Al", 0.102, 1.34, 19.578], ["Hf", 4.636, 10.923, 21.812], ["Hf", 4.421, 5.42, 21.761], ["Hf", 4.861, 16.421, 21.778], ["Al", 4.544, 8.177, 21.87], ["Al", 4.318, 2.665, 21.859], ["Al", 4.768, 13.671, 21.87], ["Al", 1.842, 6.807, 21.883], ["Al", 1.611, 1.292, 21.878], ["Al", 2.052, 12.295, 21.873], ["Al", 1.95, 9.548, 21.864], ["Al", 1.733, 4.033, 21.864], ["Al", 2.173, 15.031, 21.881]]}, "run_times": ["r²SCAN relaxation of a bulk crystal, in our DFT code (2 atoms): 7 s on 8 vCPUs (AMD EPYC).", "r²SCAN relaxation of a bulk crystal, in our DFT code (4 atoms): 28 s on 16 vCPUs (Intel Xeon).", "r²SCAN relaxation of the bulk crystals on their common plane lattice, in our DFT code (4 atoms): 85 s on 16 vCPUs (AMD EPYC).", "search for the stack's forms with the learned potentials PET-MAD-XS and PET-MAD, 2 runs (130 atoms): 646 to 715 s each on 16 vCPUs (AMD EPYC).", "r²SCAN relaxation of the stack, in our DFT code, 4 runs (130 atoms): 355 to 892 s each on 16 vCPUs (AMD EPYC, Intel Xeon).", "r²SCAN single point, in our DFT code, 2 runs (130 atoms): 94 to 110 s each on one H100.", "r²SCAN relaxation of one of the parted halves, in our DFT code, 2 runs (60 to 70 atoms): 87 to 125 s each on 16 vCPUs (AMD EPYC).", "r²SCAN single point, in our DFT code, 2 runs (60 to 70 atoms): 1,150 to 1,693 s each on 16 vCPUs (AMD EPYC, Intel Xeon).", "PBEsol relaxation of a bulk crystal, in our DFT code (2 atoms): 10 s on 8 vCPUs (AMD EPYC).", "PBEsol relaxation of a bulk crystal, in our DFT code (4 atoms): 28 s on 16 vCPUs (AMD EPYC).", "PBEsol single point, in our DFT code, 2 runs (60 to 70 atoms): 163 to 1,214 s each on 16 vCPUs (AMD EPYC 9R45, Intel Xeon).", "RPBE relaxation of a bulk crystal, in our DFT code (2 atoms): 7 s on 8 vCPUs (AMD EPYC).", "RPBE relaxation of a bulk crystal, in our DFT code (4 atoms): 25 s on 16 vCPUs (AMD EPYC).", "RPBE single point, in our DFT code, 2 runs (60 to 70 atoms): 194 to 794 s each on 16 vCPUs (AMD EPYC 9R45, Intel Xeon).", "PBEsol single point, in our DFT code (130 atoms): 35 s on one H100.", "RPBE single point, in our DFT code (130 atoms): 37 s on one H100.", "r²SCAN transmission in our DFT code, 2 runs (248 atoms): 141 to 158 s each on one H100.", "PBEsol transmission in our DFT code (248 atoms): 118 s on one H100.", "LAK transmission in our DFT code (248 atoms): 199 s on one H100.", "PBEsol+SOC transmission in our DFT code (248 atoms): 803 s on one H100."]}